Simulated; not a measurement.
{"formula": "ErRuGa3", "space_group": "Pm-3m", "property": "plasma frequency and Fermi velocity", "method": {"name": "r²SCAN", "program": "Our DFT code and BoltzTraP2 26.3.1", "known_error": "In our tests on 28 metals, its plasma frequencies missed the measured ones by 13% in the median and were mostly too high, most of all in the magnets Fe and FeSn, at 1.7 and 2.6 times the measured."}, "notes": ["BoltzTraP2 interpolated the bands from 110 irreducible k-points. The sums over the Fermi surface are at 300 K, without spin–orbit coupling. The plasma frequency is Drude's, unscreened. All electrons are taken to have one mean free path λ, which isn't calculated. Correlations that make electrons heavier are left out.", "The remaining notes are on the crystal's structure and ground state.", "Er is calculated as trivalent, with its 4f electrons held in the core, so their moment and levels are left out. Its PAW file is pslibrary's, regenerated with an added f projector that was set by agreement with VASP."], "structure": {"cell": {"a": 6.345}, "sites": [["Er", "3c", 0, 0.5, 0.5], ["Ru", "3d", 0.5, 0, 0], ["Ga", "1b", 0.5, 0.5, 0.5], ["Ga", "8g", 0.2113, 0.2113, 0.2113]], "relaxed_in": "r²SCAN", "starting_structure": "a calculated one from the Materials Project"}, "values": {"plasma_frequency_eV": 3.65, "rms_fermi_velocity_1e5_m_per_s": 5.2, "resistivity_times_mean_free_path_1e-16_ohm_m2": 20.5}, "ground_state": {"method": "r²SCAN", "program": "our DFT code", "energy_above_hull_meV_per_atom": 0, "magnetic_order_without_4f_moments": "none"}, "notes_on_the_results": {"notes": ["On their own k-mesh, these sums have 0.32 states per eV and atom at the Fermi level."]}, "run_times": {"this_property": ["Our DFT code, r²SCAN single point with band energies (15 atoms, 256 k-points, bands at 28 k-points): 27 s on 4 vCPUs (AMD EPYC).", "Our DFT code, r²SCAN single point with band energies, 4 runs (15 atoms, 256 k-points): from 8 s (bands at 44 k-points) to 30 s (bands at 320 k-points) on 16 vCPUs (AMD EPYC), summing to 77 s.", "BoltzTraP2, band interpolation and Boltzmann transport, 3 runs (15 atoms, 6 bands): from 4 s (28 irreducible k-points) to 5 s (110 irreducible k-points) on 4 vCPUs (AMD EPYC), summing to 13 s.", "Together these used 23 vCPU-minutes."]}}